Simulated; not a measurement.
{"material": "ZrO2 with Ni on 3.12% of the cation sites and compensating vacancies on 1.56% of the O sites, stress-free", "series": ["ZrO2 with 1 X on cation sites and 1 anion vacancy, in a cell of 32 formula units, stress-free: the element X changes", "Fluorite oxides with 1 Ni on cation sites and 1 anion vacancy, in a cell of 32 formula units, stress-free: the host changes", "ZrO2 with n Ni on cation sites and n anion vacancies, in a cell of 32 formula units, stress-free: the number n changes"], "method": "Plane-wave PAW DFT in our DFT code, with static nuclei, in a neutral periodic cell of 32 formula units, Zr31NiO63. Structures were searched with the learned potential PET-MAD, which also proposed the steps, and relaxed on r²SCAN+rVV10's forces at the k-point (¼, ¼, ¼). Values in r²SCAN, PBEsol and LDA are each relaxed again in that functional, on its own lattice, and HSE06's are single points on the r²SCAN+rVV10 structures. Energies, gaps and charges are taken on four k-points that include Γ, after a search for lower electronic states, which also tries spin in the main method, and in the others if the gap is narrow. A gap is between the last filled and the first empty level there, a defect's included. The smooth cutoff is centred at 570 eV, or 510 eV in HSE06. The cell's edges are free and its angles held, but for the monoclinic phase's own. The polar phase's long axis is a, its polar and spacer layers alternate along b, and its polar axis is c. Space groups are those of the pure oxides. Each phase was tested for a plateau by relaxing its atoms further, towards 0.001 eV/Å, and then its cell if they moved, and any fall of over 0.5 meV per formula unit was kept. The cations are in one fixed quasi-random arrangement. The moments of Ni start high and parallel, and there is no Hubbard U. Coordinations are Hoppe's effective ones, with their weighted bond lengths. PET-MAD tried each compensating vacancy or guest anion on each site in turn, separately in each stress-free phase. The search for the tetragonal phase leans against forms in which Hf and Zr lose their eighth bond, and of two searches for a sevenfold phase, one that keeps it whole is preferred to one that half collapses. Two cells' levels are lined up by the mean electrostatic potential at their O atoms. There is no vibrational, surface or interface energy.", "known_errors": ["The checks against measurements give mean differences, for r²SCAN+rVV10 unless another method is named. Our marks were set beforehand. A value's is in brackets, and changes between compositions or stresses have to be within 50% of their size, with 80% going the right way.", "The polar phase's lattice constants, against measured ones of HfO2 with Ce, Y or Zr and of ZrO2: 0.6% off on 16 values (mark 1%). This met our marks.", "The HSE06 gap, against a film of Hf0.5Zr0.5O2: 6% too high on 1 value (mark 10%). This met our marks.", "The tetragonal phase's energy over the monoclinic's at 0 K, against the heats of that change in hot HfO2 and ZrO2: 28% too high on 2 values (mark 30%); the change is 98% off. This missed our marks.", "Whether the dopants with which one lab found a high remanent polarisation (Y, La, Sr, Ba, Nd, Sm and Er) favour polar over monoclinic HfO2, at 6.25%, more than those with a low one (Al, Ga, In, Mg, Co and Ni): 42 of 42 pairs go the right way. This met our marks. The order within either group wasn't tested.", "Which way HfO2's phases move with more Y, Sr, Ba, Mg or Ce, against experiment: 5 of 6 go the right way. This met our marks. The wrong one is Mg's.", "Other dopants weren't checked, nor the effects of vacancies or strain.", "VASP's r²SCAN+rVV10 differs by 6% on 23 energies (of 36 meV per formula unit on average).", "In undoped crystals, on 33 energies (of 47 meV per formula unit on average), the differences from the RPA are 6% for r²SCAN+rVV10, 33% for r²SCAN, 13% for PBEsol, 35% for LDA and 50% for HSE06.", "A doped cell's stress-free phases are searched twice, the second time harder. So a lower form may remain.", "Another quasi-random arrangement of the dopants changed 84 energies between phases by 24% on average, and 28 meV per formula unit at most."], "energy_over_the_polar_phase_meV_per_formula_unit": {"monoclinic (P2₁/c)": {"r²SCAN+rVV10": -29.2, "r²SCAN": -44.8, "PBEsol": -45.1, "HSE06": -58.2, "methods_agree_on_the_sign": "yes"}, "antipolar orthorhombic (Pbca)": {"r²SCAN+rVV10": -5.6, "r²SCAN": -1.5, "PBEsol": -2.4, "HSE06": 1.0, "methods_agree_on_the_sign": "too close to tell"}, "tetragonal (P4₂/nmc)": {"r²SCAN+rVV10": 16.8, "r²SCAN": 23.0, "PBEsol": 18.3, "LDA": 0.5, "HSE06": 24.8, "methods_agree_on_the_sign": "too close to tell"}}, "lowest_of_these": {"r²SCAN+rVV10": "monoclinic", "r²SCAN": "monoclinic", "PBEsol": "monoclinic", "LDA": "monoclinic", "HSE06": "monoclinic"}, "changes": {"from": "ZrO2, stress-free", "the monoclinic (P2₁/c) phase's energy over the polar phase's, in meV per formula unit": {"r²SCAN+rVV10": 5.0, "r²SCAN": 5.6, "PBEsol": 7.6, "HSE06": 4.5, "methods_agree_on_the_sign": "yes"}, "the antipolar orthorhombic (Pbca) phase's energy over the polar phase's, in meV per formula unit": {"r²SCAN+rVV10": 8.2, "r²SCAN": 8.5, "PBEsol": 8.8, "HSE06": 8.4, "methods_agree_on_the_sign": "yes"}, "the tetragonal (P4₂/nmc) phase's energy over the polar phase's, in meV per formula unit": {"r²SCAN+rVV10": -10.0, "r²SCAN": -7.4, "PBEsol": -7.7, "HSE06": -6.9, "methods_agree_on_the_sign": "yes"}, "the polar phase's gap, in eV": {"r²SCAN+rVV10": -1.76, "r²SCAN": -1.74, "PBEsol": -2.68, "LDA": -3.04, "HSE06": -1.02, "methods_agree_on_the_sign": "yes"}, "the polar phase's last filled and first empty levels, in eV": {"HSE06": [0.4, -0.62]}}, "phases": {"polar orthorhombic (Pca2₁)": {"search": "PET-MAD relaxed 91 starts, of which 91 kept this phase, and r²SCAN+rVV10 refined 8.", "r²SCAN+rVV10": {"a_b_c_A": [5.267, 5.057, 5.094], "volume_per_cation_site_A3": 33.92, "by_element": {"Ni": {"coordination": 4.8, "bond_A": 2.038, "bader_charge_e": 1.28}, "Zr": {"coordination": 6.6, "bond_A": 2.142, "bader_charge_e": 2.69}, "O": {"coordination": 3.4, "bond_A": 2.139, "bader_charge_e": -1.34}}, "mean_anion_shifts_from_fluorite_A": {"tetragonal_along_a": 0.353, "polar_along_c": 0.269, "antipolar_along_c": 0.273}, "moment_muB": 2.0, "rms_shift_from_the_pure_phase_A": 0.09}, "r²SCAN": {"a_b_c_A": [5.283, 5.069, 5.107]}, "PBEsol": {"a_b_c_A": [5.253, 5.047, 5.081]}, "LDA": {"a_b_c_A": [5.208, 5.012, 5.041]}, "gap_eV": {"r²SCAN+rVV10": 2.64, "r²SCAN": 2.66, "PBEsol": 1.19, "LDA": 0.86, "HSE06": 4.5}, "lowest_sites_found": [{"what": "anion vacancy", "bonded_sites": ["Ni", "Zr", "Zr"], "nearest_dopant_A": 2.0}]}, "monoclinic (P2₁/c)": {"search": "PET-MAD relaxed 91 starts, of which 91 kept this phase, and r²SCAN+rVV10 refined 4.", "r²SCAN+rVV10": {"a_b_c_A": [5.308, 5.137, 5.209], "angles_deg": [90.0, 90.0, 99.2], "volume_per_cation_site_A3": 35.05, "by_element": {"Ni": {"coordination": 4.9, "bond_A": 2.057, "bader_charge_e": 1.31}, "Zr": {"coordination": 6.6, "bond_A": 2.138, "bader_charge_e": 2.68}, "O": {"coordination": 3.4, "bond_A": 2.138, "bader_charge_e": -1.34}}, "moment_muB": 2.0}, "r²SCAN": {"a_b_c_A": [5.338, 5.157, 5.208], "angles_deg": [90.0, 90.0, 99.4]}, "PBEsol": {"a_b_c_A": [5.307, 5.133, 5.193], "angles_deg": [90.0, 90.0, 99.6]}, "LDA": {"a_b_c_A": [5.257, 5.092, 5.16], "angles_deg": [90.0, 90.0, 99.6]}, "gap_eV": {"r²SCAN+rVV10": 2.61, "r²SCAN": 2.64, "PBEsol": 1.04, "LDA": 0.71, "HSE06": 4.52}, "last_filled_and_first_empty_levels'_shifts_from_the_polar_phase_eV": {"HSE06": [0.05, 0.07]}, "lowest_sites_found": [{"what": "anion vacancy", "bonded_sites": ["Ni", "Zr", "Zr"], "nearest_dopant_A": 2.0}]}, "antipolar orthorhombic (Pbca)": {"search": "PET-MAD relaxed 91 starts, of which 91 kept this phase, and r²SCAN+rVV10 refined 12.", "r²SCAN+rVV10": {"a_b_c_A": [5.254, 5.028, 5.095], "volume_per_cation_site_A3": 33.64, "by_element": {"Ni": {"coordination": 5.1, "bond_A": 2.079, "bader_charge_e": 1.3}, "Zr": {"coordination": 6.8, "bond_A": 2.146, "bader_charge_e": 2.69}, "O": {"coordination": 3.4, "bond_A": 2.143, "bader_charge_e": -1.34}}, "moment_muB": 2.0}, "r²SCAN": {"a_b_c_A": [5.263, 5.042, 5.11]}, "PBEsol": {"a_b_c_A": [5.242, 5.018, 5.083]}, "LDA": {"a_b_c_A": [5.203, 4.982, 5.041]}, "gap_eV": {"r²SCAN+rVV10": 2.56, "r²SCAN": 2.61, "PBEsol": 1.11, "LDA": 0.82, "HSE06": 4.63}, "last_filled_and_first_empty_levels'_shifts_from_the_polar_phase_eV": {"HSE06": [-0.18, -0.05]}, "lowest_sites_found": [{"what": "anion vacancy", "bonded_sites": ["Ni", "Zr", "Zr"], "nearest_dopant_A": 2.0}]}, "tetragonal (P4₂/nmc)": {"search": "PET-MAD relaxed 91 starts, of which 91 kept this phase, and r²SCAN+rVV10 refined 10.", "r²SCAN+rVV10": {"a_b_c_A": [5.183, 5.078, 5.078], "volume_per_cation_site_A3": 33.41, "by_element": {"Ni": {"coordination": 4.8, "bond_A": 2.066, "bader_charge_e": 1.3}, "Zr": {"coordination": 6.7, "bond_A": 2.154, "bader_charge_e": 2.69}, "O": {"coordination": 3.4, "bond_A": 2.152, "bader_charge_e": -1.35}}, "moment_muB": 2.0, "rms_shift_from_the_pure_phase_A": 0.11, "share_of_Hf_and_Zr_with_eight_bonds_of_those_that_vacancies_allow": 1}, "r²SCAN": {"a_b_c_A": [5.209, 5.089, 5.089]}, "PBEsol": {"a_b_c_A": [5.161, 5.065, 5.065]}, "LDA": {"a_b_c_A": [5.092, 5.026, 5.026]}, "gap_eV": {"r²SCAN+rVV10": 3.03, "r²SCAN": 2.98, "PBEsol": 1.4, "LDA": 1.2, "HSE06": 5.01}, "last_filled_and_first_empty_levels'_shifts_from_the_polar_phase_eV": {"HSE06": [-0.09, 0.41]}, "lowest_sites_found": [{"what": "anion vacancy", "bonded_sites": ["Ni", "Zr", "Zr", "Zr"], "nearest_dopant_A": 2.1}]}, "non-polar orthorhombic (Pbcn)": {"search": "PET-MAD relaxed 123 starts, of which 85 kept this phase, and r²SCAN+rVV10 refined 4.", "not_found": "In r²SCAN+rVV10 it relaxed to a structure nearer to the polar phase. It ended 0.09 Å rms from the pure polar phase, with 0 atoms over 0.7 Å from its sites, and 6% of the way to another variant of it. That end lies at +0.0 meV per formula unit from the polar phase."}}, "r²SCAN+rVV10_structure_of_the_polar_phase": {"cell_A": [[10.535, 0.0, 0.0], [0.0, 10.115, 0.0], [0.0, 0.0, 10.187]], "fractional_positions": {"Ni": "0.0431 0.0220 0.0277", "Zr": "0.0159 0.0086 0.4968; 0.9858 0.2389 0.2448; 0.9841 0.2388 0.7513; 0.0141 0.5130 0.0005; 0.0156 0.5037 0.4964; 0.9847 0.7427 0.2515; 0.9889 0.7352 0.7335; 0.2354 0.0082 0.2518; 0.2272 0.0090 0.7553; 0.2638 0.2422 0.9976; 0.2648 0.2401 0.5002; 0.2338 0.5093 0.2479; 0.2337 0.5068 0.7503; 0.2625 0.7459 0.9981; 0.2664 0.7423 0.4999; 0.5154 0.0102 0.9988; 0.5164 0.0099 0.4986; 0.4846 0.2417 0.2497; 0.4834 0.2398 0.7474; 0.5098 0.5056 0.0002; 0.5153 0.5078 0.5012; 0.4825 0.7415 0.2510; 0.4825 0.7427 0.7494; 0.7392 0.0108 0.2435; 0.7362 0.0110 0.7464; 0.7677 0.2398 0.9968; 0.7667 0.2409 0.4972; 0.7352 0.5038 0.2519; 0.7347 0.5074 0.7534; 0.7475 0.7385 0.0107; 0.7629 0.7422 0.5002", "O": "0.1414 0.1500 0.1325; 0.1165 0.1457 0.3775; 0.1331 0.1421 0.6264; 0.1172 0.1532 0.8773; 0.0657 0.4125 0.1775; 0.1838 0.4088 0.4279; 0.0671 0.4090 0.6774; 0.1836 0.4153 0.9320; 0.1319 0.6489 0.1241; 0.1160 0.6433 0.3748; 0.1340 0.6424 0.6222; 0.1106 0.6476 0.8723; 0.0658 0.9131 0.1957; 0.1860 0.9111 0.4341; 0.0638 0.9090 0.6788; 0.1676 0.9073 0.9315; 0.3872 0.1065 0.1245; 0.3670 0.1065 0.3754; 0.3834 0.1052 0.6249; 0.3640 0.1048 0.8754; 0.3183 0.3428 0.1790; 0.4338 0.3395 0.4315; 0.3164 0.3407 0.6797; 0.4321 0.3399 0.9268; 0.3819 0.6074 0.1254; 0.3654 0.6060 0.3754; 0.3841 0.6066 0.6254; 0.3615 0.6084 0.8754; 0.3179 0.8423 0.1780; 0.4334 0.8413 0.4290; 0.3135 0.8400 0.6833; 0.4319 0.8433 0.9286; 0.6362 0.1430 0.1229; 0.6177 0.1430 0.3722; 0.6334 0.1454 0.6227; 0.6120 0.1427 0.8738; 0.5665 0.4077 0.1792; 0.6821 0.4085 0.4292; 0.5675 0.4108 0.6823; 0.6836 0.4138 0.9315; 0.6288 0.6392 0.1301; 0.6145 0.6438 0.3776; 0.6357 0.6433 0.6288; 0.6086 0.6434 0.8792; 0.5725 0.9035 0.1724; 0.6847 0.9091 0.4253; 0.5671 0.9087 0.6768; 0.6940 0.9097 0.9274; 0.8896 0.1085 0.1167; 0.8678 0.1048 0.3703; 0.8841 0.1067 0.6194; 0.8567 0.1183 0.8639; 0.8175 0.3391 0.1787; 0.9321 0.3399 0.4247; 0.8157 0.3437 0.6744; 0.9277 0.3551 0.9209; 0.8794 0.6057 0.1248; 0.8640 0.6066 0.3756; 0.8844 0.6023 0.6242; 0.8654 0.6417 0.8774; 0.8214 0.8421 0.1718; 0.9338 0.8371 0.4341; 0.8203 0.8413 0.6817"}}, "run_times": ["one phase's search with PET-MAD, and its r²SCAN+rVV10 relaxations in our DFT code, 10 runs (95 atoms): 804 to 2,715 s each on 4 vCPUs (AMD EPYC).", "tighter r²SCAN+rVV10 relaxations of the phases in our DFT code, 4 runs (95 atoms): 107 to 217 s each on 8 vCPUs (AMD EPYC, Intel Xeon).", "r²SCAN+rVV10 single points in our DFT code, with a search for lower electronic states and Bader charges (95 atoms): 721 s on 16 vCPUs (AMD EPYC).", "the phases, bands and saddle relaxed again in r²SCAN, in our DFT code, with steps from PET-MAD (95 atoms): 5,279 s on 8 vCPUs (AMD EPYC).", "tighter r²SCAN relaxations of the phases in our DFT code (95 atoms): 441 s on 8 vCPUs (AMD EPYC).", "r²SCAN single points in our DFT code, with a search for lower electronic states (95 atoms): 765 s on 16 vCPUs (AMD EPYC).", "the phases, bands and saddle relaxed again in PBEsol, in our DFT code, with steps from PET-MAD (95 atoms): 3,912 s on 8 vCPUs (AMD EPYC).", "tighter PBEsol relaxations of the phases in our DFT code (95 atoms): 370 s on 8 vCPUs (AMD EPYC).", "PBEsol single points in our DFT code, with a search for lower electronic states (95 atoms): 720 s on 16 vCPUs (AMD EPYC).", "the phases, bands and saddle relaxed again in LDA, in our DFT code, with steps from PET-MAD (95 atoms): 4,044 s on 8 vCPUs (AMD EPYC).", "tighter LDA relaxations of the phases in our DFT code (95 atoms): 466 s on 8 vCPUs (Intel Xeon).", "LDA single points in our DFT code, with a search for lower electronic states (95 atoms): 350 s on 16 vCPUs (AMD EPYC).", "HSE06 single points in our DFT code, with a search for lower electronic states (95 atoms): 162 s on one H200."]}